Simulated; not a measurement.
{"formula": "MnTi4S8", "space_group": "C2/m", "property": "electric field gradients and quadrupole couplings", "method": {"name": "r²SCAN", "program": "dft", "known_error": "In our tests on 74 crystals, none a known magnet or with a U, 83 quadrupole couplings lay typically 10% from the measured ones, but small ones can be far off, and in four salts with nearly degenerate d orbitals Fe's Mössbauer splittings were mostly 1.6 to 3 times too large."}, "notes": ["The gradients are for atoms at rest. Vzz is the tensor's principal value of largest size. A coupling is the size of eQVzz/h, for the isotope's tabulated quadrupole moment Q (Stone, IAEA, INDC(NDS)-0833, 2021). A site's number counts its element's sites in the structure's order.", "The gradients are those of the magnetic state, whose order, uneven filling of the orbitals or slight distortion can give a site a gradient or an asymmetry that the structure's symmetry forbids. Where it makes a site's atoms differ, the largest is given. An NQR line leaves out the hyperfine field of that order, which would split it.", "The remaining notes are on the crystal's structure and ground state.", "Without a U, r²SCAN can turn an insulating sulfide or selenide with moments into a metal, as r²SCAN did GaV₄S₈ in our tests, though most such metals had no gap in HSE06 either.", "r²SCAN can give a metal moments that are too large, or that the real one lacks, and can choose the wrong order."], "caution": "Some of these results are doubtful; see the notes after them.", "structure": {"cell": {"a": 12.739, "b": 6.861, "c": 11.896, "beta": 108.04}, "sites": [["Mn", "2a", 0, 0, 0], ["Mn", "2d", 0, 0.5, 0.5], ["Ti", "4e", 0.25, 0.25, 0], ["Ti", "4f", 0.25, 0.25, 0.5], ["Ti", "4i", 0.2494, 0, 0.741], ["Ti", "4i", 0.2504, 0, 0.2495], ["S", "4i", 0.1326, 0, 0.8776], ["S", "4i", 0.1352, 0, 0.378], ["S", "4i", 0.3655, 0, 0.1214], ["S", "4i", 0.371, 0, 0.6234], ["S", "8j", 0.1299, 0.2497, 0.6271], ["S", "8j", 0.132, 0.2498, 0.128]], "relaxed_in": "r²SCAN", "starting_structure": "a calculated one from the Alexandria database"}, "values": {"sites": {"Mn1": {"Vzz_1e21_V_per_m2": -0.27, "asymmetry": 0.24, "Vzz_axis": "at 49° to its shortest bond (to S)", "isotope": "55Mn", "quadrupole_coupling_size_MHz": 2.18, "highest_NQR_line_MHz": 0.646}, "Mn2": {"Vzz_1e21_V_per_m2": -0.29, "asymmetry": 0.54, "Vzz_axis": "at 13° to its shortest bond (to S)", "isotope": "55Mn", "quadrupole_coupling_size_MHz": 2.28, "highest_NQR_line_MHz": 0.651}, "Ti1": {"Vzz_1e21_V_per_m2": -2.2, "asymmetry": 0.12, "isotope": "49Ti", "quadrupole_coupling_size_MHz": 13.1, "highest_NQR_line_MHz": 2.81}, "Ti2": {"Vzz_1e21_V_per_m2": -2.05, "asymmetry": 0.19, "isotope": "49Ti", "quadrupole_coupling_size_MHz": 12.3, "highest_NQR_line_MHz": 2.62}, "Ti3": {"Vzz_1e21_V_per_m2": -2.02, "asymmetry": 0.02, "isotope": "49Ti", "quadrupole_coupling_size_MHz": 12.1, "highest_NQR_line_MHz": 2.59}, "Ti4": {"Vzz_1e21_V_per_m2": -1.95, "asymmetry": 0.21, "isotope": "49Ti", "quadrupole_coupling_size_MHz": 11.7, "highest_NQR_line_MHz": 2.49}, "S1": {"Vzz_1e21_V_per_m2": 2.96, "asymmetry": 0.45, "isotope": "33S", "quadrupole_coupling_size_MHz": 4.97, "highest_NQR_line_MHz": 2.57}, "S2": {"Vzz_1e21_V_per_m2": -1.23, "asymmetry": 0.26, "isotope": "33S", "quadrupole_coupling_size_MHz": 2.06, "highest_NQR_line_MHz": 1.04}, "S3": {"Vzz_1e21_V_per_m2": -1.46, "asymmetry": 0.08, "isotope": "33S", "quadrupole_coupling_size_MHz": 2.45, "highest_NQR_line_MHz": 1.22}, "S4": {"Vzz_1e21_V_per_m2": -1.02, "asymmetry": 0.82, "isotope": "33S", "quadrupole_coupling_size_MHz": 1.72, "highest_NQR_line_MHz": 0.95}, "S5": {"Vzz_1e21_V_per_m2": 1.35, "asymmetry": 0.81, "isotope": "33S", "quadrupole_coupling_size_MHz": 2.26, "highest_NQR_line_MHz": 1.25}, "S6": {"Vzz_1e21_V_per_m2": 2.4, "asymmetry": 0.53, "isotope": "33S", "quadrupole_coupling_size_MHz": 4.03, "highest_NQR_line_MHz": 2.11}}}, "ground_state": {"method": "r²SCAN", "program": "dft", "energy_above_hull_meV_per_atom": 27, "magnetic_order": "ferrimagnetic", "kind_of_order_is_decided_in_this_method": false}, "notes_on_the_results": {"notes": ["At Mn1, a coarser mesh of k-points changes the gradient by 8%.", "At Mn2, a coarser mesh of k-points changes the gradient by 6%.", "By Löwdin's projections, Mn1's d orbitals hold 5.36 electrons, and dxy + dx²−y² − (dxz + dyz)/2 − dz² is 0.00, with z along the axis of Vzz; Mn2's d orbitals hold 5.39 electrons, and dxy + dx²−y² − (dxz + dyz)/2 − dz² is 0.00, with z along the axis of Vzz. These counts move charge from anions to cations, so they compare only between sites with like neighbours, and to about 0.03 electron. A positive imbalance makes Vzz more positive, but uneven p orbitals, which aren't counted, often outweigh it.", "At Ti1, Ti2, Ti3, Ti4, S1, S2, S3, S4, S5 and S6, a coarser mesh of k-points may change the gradient by up to a quarter, or by 0.04 × 10²¹ V/m² where it is small.", "Where the asymmetry is near 1, Vzz's sign and axis say little.", "The remaining notes are on the crystal's structure and ground state.", "The crystal's relaxation began in space group R-3m with 13 atoms in the primitive cell, and didn't keep that symmetry.", "The crystal lies 27 meV per atom above another structure of this formula, one built by analogy with a form of FeTi₄S₈, in space group C2/m too but with its atoms arranged differently.", "The magnetic order is undecided, since the runs disagree on how the lowest states rank.", "Against the structure on which the magnetic orders were first compared, the lowest one's relaxation shifts atoms by up to 0.11 Å."]}, "run_times": {"this_property": ["r²SCAN single point with electric field gradients, 2 runs (26 atoms, spin-polarised): 69 s (108 k-points) and 77 s (240 k-points) on 16 vCPUs (AMD EPYC).", "r²SCAN single point (26 atoms, 256 k-points, spin-polarised): 1.8 min on 16 vCPUs (AMD EPYC).", "Together these used 68 vCPU-minutes."]}}